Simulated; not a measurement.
{"formula": "Y2Cu2Ga", "space_group": "Immm", "property": "plasma frequency and Fermi velocity", "method": {"name": "r²SCAN", "program": "The DFT code and BoltzTraP2 26.3.1", "known_error": "In our tests on 28 metals, its plasma frequencies missed the measured ones by 13% in the median and were mostly too high, most of all in the magnets Fe and FeSn, at 1.7 and 2.6 times the measured."}, "notes": ["BoltzTraP2 interpolated the bands from 331 irreducible k-points. The sums over the Fermi surface are at 300 K, without spin–orbit coupling. The plasma frequency is Drude's, unscreened. All electrons are taken to have one mean free path λ, which isn't calculated. Correlations that make electrons heavier are left out.", "These are the figures of the magnetic order that is given, and can change much with that order."], "caution": "The crystal's structure or ground state is in some doubt; see the notes after the results.", "structure": {"cell": {"a": 4.186, "b": 5.429, "c": 8.605}, "sites": [["Y", "4i", 0, 0, 0.3001], ["Cu", "4g", 0, 0.2675, 0], ["Ga", "2b", 0, 0.5, 0.5]], "relaxed_in": "r²SCAN", "starting_structure": "a calculated one from the Alexandria database"}, "values": {"plasma_frequency_eV": 3.97, "rms_fermi_velocity_1e5_m_per_s": 4.44, "resistivity_times_mean_free_path_1e-16_ohm_m2": 15.1, "lowest_plasma_frequency_eV": 3.24, "highest_plasma_frequency_eV": 4.45, "resistivity_times_mean_free_path_along_best_axis_1e-16_ohm_m2": 11.8, "resistivity_times_mean_free_path_along_worst_axis_1e-16_ohm_m2": 21.7, "spin_polarisation_of_current_percent": -4}, "ground_state": {"method": "r²SCAN", "program": "dft", "energy_above_hull_meV_per_atom": 38, "magnetic_order": "ferromagnetic", "kind_of_order_is_decided_in_this_method": false}, "notes_on_the_results": {"notes": ["The plasma frequency is 4.45 eV along a, 4.14 along b and 3.24 along c, with a root mean square of 3.97.", "The resistivity times λ is 11.8 × 10⁻¹⁶ Ω m² along a, 14.6 along b and 21.7 along c, with a harmonic mean of 15.1.", "The mean plasma frequency is 2.76 eV for the majority spin and 2.86 eV for the minority spin, which add in squares. In these sums the two spins have 0.32 and 0.27 states per eV and atom, with root-mean-square velocities of 4.19 and 4.73 × 10⁵ m/s. With one relaxation time, the current's spin polarisation is 4%, in favour of the minority spin.", "The remaining notes are on the crystal's structure and ground state.", "The magnetic order is undecided, since a rougher run with opposed spins, which are slight within the atomic spheres, ended near or below parallel spins and wasn't followed up. DFT often gives a metal weak moments that the real one lacks, so this one's may not be real."]}, "run_times": {"this_property": ["r²SCAN single point with band energies, 3 runs (5 atoms, 864 k-points, spin-polarised): from 6 s (bands at 130 k-points) to 30 s (bands at 331 k-points) on 16 vCPUs, summing to 55 s.", "BoltzTraP2, band interpolation and Boltzmann transport, 2 runs (5 atoms, 10 bands): 7 s (130 irreducible k-points) and 9 s (331 irreducible k-points) on 4 vCPUs (AMD EPYC).", "Together these used 16 vCPU-minutes."]}}